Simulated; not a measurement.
{"series": "Bi adatoms on metals' fcc (110) faces", "what_changes": "the substrate's metal", "about": "These values are gathered from the members' own records, and the series may have further members that aren't given here. A pair of members is compared in the methods that have both. The methods disagree on it if two put it in opposite orders, each by more than any stated margin, and it's otherwise too close to tell if one is within that margin. Signs are counted likewise. A percentage is null where the mean size is within the margin. Agreement between methods doesn't show that they're right.", "quantities": [{"quantity": "barrier for hopping, in the easiest direction, in eV", "methods_and_checks": ["Plane-wave PAW in the DFT code. Sites and paths were searched on a learned potential that was corrected to each member's first method, and were converged in every semilocal one, while any hybrid's values are single points. A barrier for hopping is the highest saddle on the lowest route that was found from the adatom's lowest site to a copy of it, less that site's energy. On flat faces, mostly of metals, r²SCAN+rVV10's barriers have a median error of 26% against 87 measurements, which misses our mark of 20%."], "members": [{"member": "Al(110)", "r²SCAN+rVV10": 0.68, "PBEsol": 0.622, "RPBE": 0.576}, {"member": "Cu(110)", "r²SCAN+rVV10": 0.285, "PBEsol": 0.284, "RPBE": 0.263}, {"member": "Rh(110)", "note": "Its own record lists a doubt.", "PBEsol": 0.547, "r²SCAN+rVV10": 0.495, "RPBE": 0.47}, {"member": "Ag(110)", "r²SCAN+rVV10": 0.351, "PBEsol": 0.367, "RPBE": 0.313}, {"member": "Ir(110)", "note": "Its own record lists a doubt.", "PBEsol": 0.608, "r²SCAN+rVV10": 0.607, "RPBE": 0.522}], "agreement": {"margin": 0.02, "all methods": {"on_each_member's_sign": {"agree": 5, "disagree": 0}, "on_each_pair's_order": {"agree": 9, "disagree": 0, "too_close_to_tell": 1}}, "PBEsol against r²SCAN+rVV10": {"on_each_member's_sign": {"agree": 5, "disagree": 0}, "on_each_pair's_order": {"agree": 9, "disagree": 0, "too_close_to_tell": 1}, "mean_difference": 0.002, "mean_absolute_difference_as_percent_of_the_mean_size": 5.3, "mean_absolute_difference_in_changes_between_members_as_percent_of_their_mean_size": 22.7}, "RPBE against r²SCAN+rVV10": {"on_each_member's_sign": {"agree": 5, "disagree": 0}, "on_each_pair's_order": {"agree": 10, "disagree": 0}, "mean_difference": -0.0548, "mean_absolute_difference_as_percent_of_the_mean_size": 11.3, "mean_absolute_difference_in_changes_between_members_as_percent_of_their_mean_size": 21.4}}}, {"quantity": "barrier for hopping, in any other direction, in eV", "methods_and_checks": ["Plane-wave PAW in the DFT code. Sites and paths were searched on a learned potential that was corrected to each member's first method, and were converged in every semilocal one, while any hybrid's values are single points. A barrier for hopping is the highest saddle on the lowest route that was found from the adatom's lowest site to a copy of it, less that site's energy. On flat faces, mostly of metals, r²SCAN+rVV10's barriers have a median error of 26% against 87 measurements, which misses our mark of 20%."], "members": [{"member": "Al(110)", "r²SCAN+rVV10": 0.707, "PBEsol": 0.781, "RPBE": 0.612}, {"member": "Cu(110)", "r²SCAN+rVV10": 1.374, "PBEsol": 1.39, "RPBE": 1.168}, {"member": "Rh(110)", "note": "Its own record lists a doubt.", "PBEsol": 1.424, "r²SCAN+rVV10": 1.336, "RPBE": 1.152}, {"member": "Ag(110)", "r²SCAN+rVV10": 1.345, "PBEsol": 1.374, "RPBE": 1.119}, {"member": "Ir(110)", "note": "Its own record lists a doubt.", "PBEsol": 1.361, "r²SCAN+rVV10": 1.276, "RPBE": 1.087}], "agreement": {"margin": 0.02, "all methods": {"on_each_member's_sign": {"agree": 5, "disagree": 0}, "on_each_pair's_order": {"agree": 6, "disagree": 1, "too_close_to_tell": 3}}, "PBEsol against r²SCAN+rVV10": {"on_each_member's_sign": {"agree": 5, "disagree": 0}, "on_each_pair's_order": {"agree": 6, "disagree": 1, "too_close_to_tell": 3}, "mean_difference": 0.0584, "mean_absolute_difference_as_percent_of_the_mean_size": 4.8, "mean_absolute_difference_in_changes_between_members_as_percent_of_their_mean_size": 14.3}, "RPBE against r²SCAN+rVV10": {"on_each_member's_sign": {"agree": 5, "disagree": 0}, "on_each_pair's_order": {"agree": 8, "disagree": 0, "too_close_to_tell": 2}, "mean_difference": -0.18, "mean_absolute_difference_as_percent_of_the_mean_size": 14.9, "mean_absolute_difference_in_changes_between_members_as_percent_of_their_mean_size": 20.2}}}, {"quantity": "barrier for exchange with a surface atom, in eV", "methods_and_checks": ["Plane-wave PAW in the DFT code. Sites and paths were searched on a learned potential that was corrected to each member's first method, and were converged in every semilocal one, while any hybrid's values are single points. In an exchange the adatom takes a surface atom's place, and that atom becomes the adatom. On flat faces, mostly of metals, r²SCAN+rVV10's barriers have a median error of 26% against 87 measurements, which misses our mark of 20%."], "members": [{"member": "Al(110)", "r²SCAN+rVV10": 0.727, "PBEsol": 0.676, "RPBE": 0.639}, {"member": "Rh(110)", "note": "Its own record lists a doubt.", "PBEsol": 1.202, "r²SCAN+rVV10": 1.129, "RPBE": 1.022}, {"member": "Ag(110)", "r²SCAN+rVV10": 0.44, "PBEsol": 0.453, "RPBE": 0.343}, {"member": "Ir(110)", "note": "Its own record lists a doubt.", "PBEsol": 1.646, "r²SCAN+rVV10": 1.557, "RPBE": 1.437}], "agreement": {"margin": 0.02, "all methods": {"on_each_member's_sign": {"agree": 4, "disagree": 0}, "on_each_pair's_order": {"agree": 6, "disagree": 0}}, "PBEsol against r²SCAN+rVV10": {"on_each_member's_sign": {"agree": 4, "disagree": 0}, "on_each_pair's_order": {"agree": 6, "disagree": 0}, "mean_difference": 0.031, "mean_absolute_difference_as_percent_of_the_mean_size": 5.9, "mean_absolute_difference_in_changes_between_members_as_percent_of_their_mean_size": 12.8}, "RPBE against r²SCAN+rVV10": {"on_each_member's_sign": {"agree": 4, "disagree": 0}, "on_each_pair's_order": {"agree": 6, "disagree": 0}, "mean_difference": -0.103, "mean_absolute_difference_as_percent_of_the_mean_size": 10.7, "mean_absolute_difference_in_changes_between_members_as_percent_of_their_mean_size": 2.8}}}, {"quantity": "adsorption energy, in eV", "methods_and_checks": ["Plane-wave PAW in the DFT code. Sites and paths were searched on a learned potential that was corrected to each member's first method, and were converged in every semilocal one, while any hybrid's values are single points. An adsorption energy is from the clean slab and the free atom, and is negative where the atom binds. Against 26 measured adsorption energies of metal atoms, nearly all on metals, r²SCAN+rVV10's median error is 26% (0.53 eV; always guessing the measured median gives 15%), and it binds too strongly in 21. That misses our mark of 10%."], "members": [{"member": "Al(110)", "r²SCAN+rVV10": -3.326, "PBEsol": -3.752, "RPBE": -2.931}, {"member": "Cu(110)", "r²SCAN+rVV10": -3.782, "PBEsol": -4.073, "RPBE": -3.028}, {"member": "Rh(110)", "note": "Its own record lists a doubt.", "PBEsol": -5.331, "r²SCAN+rVV10": -4.879, "RPBE": -4.158}, {"member": "Ag(110)", "r²SCAN+rVV10": -3.268, "PBEsol": -3.612, "RPBE": -2.517}, {"member": "Ir(110)", "note": "Its own record lists a doubt.", "PBEsol": -5.535, "r²SCAN+rVV10": -5.22, "RPBE": -4.373}], "agreement": {"margin": 0.02, "all methods": {"on_each_member's_sign": {"agree": 5, "disagree": 0}, "on_each_pair's_order": {"agree": 10, "disagree": 0}}, "PBEsol against r²SCAN+rVV10": {"on_each_member's_sign": {"agree": 5, "disagree": 0}, "on_each_pair's_order": {"agree": 10, "disagree": 0}, "mean_difference": -0.366, "mean_absolute_difference_as_percent_of_the_mean_size": 8.9, "mean_absolute_difference_in_changes_between_members_as_percent_of_their_mean_size": 7.9}, "RPBE against r²SCAN+rVV10": {"on_each_member's_sign": {"agree": 5, "disagree": 0}, "on_each_pair's_order": {"agree": 10, "disagree": 0}, "mean_difference": 0.694, "mean_absolute_difference_as_percent_of_the_mean_size": 16.9, "mean_absolute_difference_in_changes_between_members_as_percent_of_their_mean_size": 17.2}}}]}